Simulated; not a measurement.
{"formula": "Eu3Fe5O12", "space_group": "Ia-3d", "property": "the elastic constants, and the bulk, shear and Young's moduli", "method": {"name": "small strains, starting from the crystal as relaxed in r²SCAN+U (U = 2.5 eV on Fe)", "program": "our DFT code", "run_in": "r²SCAN+U", "as_run": ["Our DFT code strained the relaxed crystal, in r²SCAN+U."], "in_general": "The cell is strained slightly along each independent direction, its atoms are relaxed, and the elastic constants are read from the stresses, in the ground state's own method and magnetic order. The moduli are Hill's means for a dense polycrystal at 0 K. They say how a perfect crystal gives at first, and nothing of when it yields or breaks. Our DFT code, VASP or ABINIT gives the forces and stresses, and our own scripts fit the constants to them. Outside our DFT code they also relax the atoms, and they correct VASP's stress for its cutoff."}, "notes": ["Our DFT code strained the relaxed crystal, in r²SCAN+U."], "structure": {"cell": {"a": 12.519}, "sites": [["Eu", "24c", 0.125, 0, 0.25], ["Fe", "16a", 0, 0, 0], ["Fe", "24d", 0.375, 0, 0.25], ["O", "96h", 0.028, 0.0545, 0.6497]], "relaxed_in": "r²SCAN+U (U = 2.5 eV on Fe)", "starting_structure": "a measured one from the Crystallography Open Database"}, "values": {"bulk_modulus_in_GPa": 153, "shear_modulus_in_GPa": 73, "Young's_modulus_in_GPa": 189}, "notes_on_the_results": {"notes": ["Elastic constants in GPa (atoms relaxed under strains of about 1%): C₁₁ = 257, C₁₂ = 101, C₄₄ = 69.7.", "A polycrystal, by Hill's mean: bulk modulus 153 GPa, shear modulus 72.9 GPa, Young's modulus 189 GPa, Poisson's ratio 0.29."]}, "run_times": {"this_calculation": ["Our DFT code, r²SCAN+U relaxation in a fixed cell for the elastic constants, 3 runs (80 atoms, 4×4×4 k-mesh, spin-polarised): from 91 s (1 step) to 6.0 min (4 steps) on 16 vCPUs, summing to 13 min."]}}